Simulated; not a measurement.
{"formula": "W2MoSe2S4", "space_group": "P3m1", "property": "Raman spectrum", "method": {"name": "harmonic modes at Γ, from force constants by displacements in r²SCAN+rVV10, and Born charges and Raman tensors by perturbation theory in r²SCAN, with Placzek's formula for a powder's areas at 532 nm and 300 K, off resonance", "program": "The DFT code, with our own scripts for the modes, their symmetries and their areas", "known_error": "In our tests on 40 insulators, half of 110 measured Raman lines were met within 1.4%, and nine in ten within 7%; the line of largest area was the one that is measured strongest in 8 of 10 crystals (whose spectra we took from memory), and no efficiency was set against a measured one."}, "notes": ["Strongest means of largest area. Widths aren't calculated, and a narrow line may stand taller.", "Only a few kinds of bond are examined in naming a mode's motion, so it may also stretch others.", "Polar modes are given at their transverse frequencies, with only the Raman area that is scattered within about 15 cm⁻¹ of those. Their longitudinal and oblique waves scatter at other frequencies, and are left out of the lines, the total and the shares.", "Stability away from Γ wasn't calculated.", "The values leave out spin–orbit coupling."], "caution": "Some of these results are doubtful; see the notes after them.", "structure": {"cell": {"a": 3.21, "c": 19.653}, "sites": [["W", "1a", 0, 0, 0], ["W", "1b", "1/3", "2/3", 0.3163], ["Mo", "1a", 0, 0, 0.6433], ["Se", "1b", "1/3", "2/3", 0.5572], ["Se", "1b", "1/3", "2/3", 0.7293], ["S", "1a", 0, 0, 0.2375], ["S", "1a", 0, 0, 0.3951], ["S", "1b", "1/3", "2/3", 0.0788], ["S", "1b", "1/3", "2/3", 0.9212]], "relaxed_in": "r²SCAN+rVV10", "starting_structure": "a calculated one from the Alexandria database"}, "values": {"lines_allowed_by_symmetry": 16, "strongest_line_cm-1": 247, "strongest_line_percent_of_area": 38, "strongest_line_efficiency_1e-9_per_cm_per_sr": 1500, "total_efficiency_1e-9_per_cm_per_sr": 4000, "lines": [{"frequency_cm-1": 4, "symmetry": "E", "area_percent_of_strongest": null, "kinetic_energy_and_motion": "W 38%, Se 31%, Mo 18%"}, {"frequency_cm-1": 21, "symmetry": "E", "area_percent_of_strongest": null, "kinetic_energy_and_motion": "W 62%, S 21%"}, {"frequency_cm-1": 33, "symmetry": "A1", "area_percent_of_strongest": null, "kinetic_energy_and_motion": "W 37%, Se 31%, Mo 19%"}, {"frequency_cm-1": 37, "symmetry": "A1", "area_percent_of_strongest": null, "kinetic_energy_and_motion": "W 63%, S 21%"}, {"frequency_cm-1": 172, "symmetry": "E", "area_percent_of_strongest": "<1", "kinetic_energy_and_motion": "Se 100%"}, {"frequency_cm-1": 247, "symmetry": "A1", "area_percent_of_strongest": 100, "kinetic_energy_and_motion": "Se 100%; stretches Mo–Se"}, {"frequency_cm-1": 292, "symmetry": "E", "area_percent_of_strongest": "<1", "kinetic_energy_and_motion": "S 100%; stretches W–S"}, {"frequency_cm-1": 293, "symmetry": "E", "area_percent_of_strongest": "<1", "kinetic_energy_and_motion": "S 100%; stretches W–S"}, {"frequency_cm-1": 294, "symmetry": "E", "area_percent_of_strongest": 10, "kinetic_energy_and_motion": "Mo 62%, Se 38%; stretches Mo–Se"}, {"frequency_cm-1": 350, "symmetry": "E", "area_percent_of_strongest": 12, "kinetic_energy_and_motion": "S 74%, W 26%; stretches W–S"}, {"frequency_cm-1": 350, "symmetry": "E", "area_percent_of_strongest": 94, "kinetic_energy_and_motion": "S 74%, W 26%; stretches W–S"}, {"frequency_cm-1": 362, "symmetry": "A1", "area_percent_of_strongest": "<1", "kinetic_energy_and_motion": "Mo 62%, Se 38%; stretches Mo–Se"}, {"frequency_cm-1": 420, "symmetry": "A1", "area_percent_of_strongest": "<1", "kinetic_energy_and_motion": "S 100%; stretches W–S"}, {"frequency_cm-1": 422, "symmetry": "A1", "area_percent_of_strongest": 43, "kinetic_energy_and_motion": "S 100%; stretches W–S"}, {"frequency_cm-1": 432, "symmetry": "A1", "area_percent_of_strongest": "<1", "kinetic_energy_and_motion": "S 75%, W 25%; stretches W–S"}, {"frequency_cm-1": 435, "symmetry": "A1", "area_percent_of_strongest": "<1", "kinetic_energy_and_motion": "S 75%, W 25%; stretches W–S"}], "optical_modes_by_where_symmetry_allows_them": {"Raman and infrared": "8A1 + 8E"}, "mean_electronic_permittivity": 10.91}, "ground_state": {"method": "r²SCAN+rVV10", "program": "dft", "energy_above_hull_meV_per_atom": 20, "magnetic_order": "none"}, "notes_on_the_results": {"notes": ["Its lines under 50 cm⁻¹ aren't counted among the strongest, in the shares or in the efficiencies. They lie close to the laser's own line, and their areas go nearly as the inverse square of an unsure frequency. As calculated, and in percent of the strongest line above 50 cm⁻¹, those areas are 98 at 4, 9 at 21, 5 at 33 and under 1 at 37 cm⁻¹.", "The line at 350 cm⁻¹ is 94% as strong as the strongest, so a small error could make them change places.", "In the vibration at 247 cm⁻¹, with the largest move of an atom taken as 0.1 Å, the first-order changes of length include +0.07 Å for Mo–Se (2.51 Å long).", "For the three strongest lines above 50 cm⁻¹, the sites with at least 15% of the kinetic energy are: Se1 (50%) and Se2 (50%) in the A1 line at 247 cm⁻¹; S3 (23%), S4 (22%), W1 (15%) and S1 (15%) in the E line at 350 cm⁻¹; S2 (31%), S4 (29%), S3 (20%) and S1 (20%) in the A1 line at 422 cm⁻¹. An element's sites are numbered in the structure's order.", "With a least direct gap of only 1.27 eV in r²SCAN+rVV10, the Raman strengths are rough, and in our test a gap of 1.2 eV gave ZnO the wrong strongest line. They grow fast as a gap narrows, so any error in the gap shows in them, and a laser of 2.33 eV that is near the real gap, or above it, gives other strengths, by resonance.", "The lowest frequency is too near zero to tell whether the crystal would distort, since for such a vibration a real one under 20 cm⁻¹ can't be told from an imaginary one.", "The remaining notes are on the crystal's structure and ground state.", "In a separate calculation of its elastic constants at 0 K, a strain lowered the structure's energy, so it came out mechanically unstable. These values are for it undistorted.", "At its size, the gap in r²SCAN+rVV10 is typically 20 to 40% too narrow, by our tests, and can be under half the real one."]}, "run_times": {"this_property": ["r²SCAN+rVV10 finite-difference Γ-point phonons with their ground state (9 atoms, 200 k-points): 2.7 min on 16 vCPUs (Intel Xeon).", "r²SCAN DFPT permittivity and Born charges with their ground state (9 atoms, 200 k-points, further k-points of its own for the field's response): 23 s on 16 vCPUs (Intel Xeon).", "r²SCAN DFPT Raman tensors and χ⁽²⁾ with their ground state (9 atoms, 98 k-points, 507-point k-mesh for the density and further k-points of its own for the field's response): 3.5 min on 16 vCPUs (Intel Xeon).", "Together these used 1.7 vCPU-hours."]}}